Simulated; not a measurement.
{"formula": "BaSrZnGe", "space_group": "F-43m", "property": "plasma frequency and Fermi velocity", "method": {"name": "r²SCAN", "program": "The DFT code and BoltzTraP2 26.3.1", "known_error": "In our tests on 28 metals, its plasma frequencies missed the measured ones by 13% in the median and were mostly too high, most of all in the magnets Fe and FeSn, at 1.7 and 2.6 times the measured."}, "notes": ["BoltzTraP2 interpolated the bands from 969 irreducible k-points. The sums over the Fermi surface are at 300 K, without spin–orbit coupling. The plasma frequency is Drude's, unscreened. All electrons are taken to have one mean free path λ, which isn't calculated. Correlations that make electrons heavier are left out."], "caution": "Some of these results are doubtful; see the notes after them.", "values": {"plasma_frequency_eV": 0.89, "rms_fermi_velocity_1e5_m_per_s": 3.97, "resistivity_times_mean_free_path_1e-16_ohm_m2": 267}, "structure": {"cell": {"a": 7.905}, "sites": [["Ba", "4a", 0, 0, 0], ["Sr", "4b", 0.5, 0.5, 0.5], ["Zn", "4c", 0.25, 0.25, 0.25], ["Ge", "4d", 0.75, 0.75, 0.75]], "relaxed_in": "r²SCAN", "starting_structure": "a calculated one from the Alexandria database"}, "ground_state": {"method": "r²SCAN", "program": "dft", "energy_above_hull_meV_per_atom": 128, "magnetic_order": "none"}, "notes_on_the_results": {"notes": ["On their own k-mesh, these sums have 0.060 states per eV and atom at the Fermi level.", "In this method it has few carriers, whose number rests on a slight overlap of the bands, so these figures are only rough.", "The remaining notes are on the crystal's structure and ground state.", "The ground state's bands, in r²SCAN, touch or overlap only slightly, and that functional can close a real gap."]}, "run_times": {"this_property": ["r²SCAN single point with band energies, 8 runs (4 atoms, 7×7×7 k-mesh): from 9 s (bands at 35 k-points) to 23 s (bands at 320 k-points) on 4 vCPUs (AMD EPYC), summing to 2.1 min.", "r²SCAN single point with band energies (4 atoms, 7×7×7 k-mesh, bands at 969 k-points): 14 s on 16 vCPUs (AMD EPYC).", "BoltzTraP2, band interpolation and Boltzmann transport, 5 runs (4 atoms, 3 bands): from 5 s (35 irreducible k-points) to 14 s (969 irreducible k-points) on 4 vCPUs (Intel Xeon), summing to 36 s.", "Together these used 15 vCPU-minutes."]}}